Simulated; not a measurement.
{"formula": "LaNiPdSbAs", "space_group": "P4/nmm", "property": "Bader charges", "method": {"name": "r²SCAN, with Bader's analysis of the density", "program": "our DFT code", "known_error": "In our tests on over 100 crystals, our DFT code's and VASP's mean charges of an element differed by 0.01 e in the median, and by about 0.3 e at most, in perchlorates, where our DFT code's match a calculation with all the electrons."}, "notes": ["A Bader charge is not an oxidation state: in a salt it's usually smaller, and in an alloy it also counts how the atoms share the space.", "Our own script averages the atoms' charges, and gives any maximum of the density on a bond between two like atoms of a non-metal or metalloid to those atoms.", "Electrons between the atoms, as in an electride, count as an atom's unless the density has a maximum there.", "The values leave out spin–orbit coupling."], "structure": {"origin_choice": 2, "cell": {"a": 4.476, "c": 9.907}, "sites": [["La", "2c", 0.25, 0.25, 0.2689], ["Ni", "2c", 0.25, 0.25, 0.5945], ["Pd", "2a", 0.75, 0.25, 0], ["Sb", "2c", 0.25, 0.25, 0.8514], ["As", "2b", 0.75, 0.25, 0.5]], "relaxed_in": "r²SCAN", "starting_structure": "a calculated one from the Open Quantum Materials Database"}, "values": {"mean_charges_e": {"La": 1.59, "Ni": -0.16, "Pd": -0.57, "Sb": -0.26, "As": -0.6}, "mean_basin_volumes_Å3": {"La": 21.6, "Ni": 13.6, "Pd": 20.0, "Sb": 24.3, "As": 19.9}}, "ground_state": {"method": "r²SCAN", "program": "our DFT code", "energy_above_hull_meV_per_atom": 0, "magnetic_order": "none"}, "run_times": {"this_property": ["Our DFT code, r²SCAN single point with Bader charges (10 atoms, 432 k-points): 28 s on 4 vCPUs (AMD EPYC)."]}}